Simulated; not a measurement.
{"formula": "Pr4Bi3", "space_group": "I-43d", "property": "electric field gradients and quadrupole couplings", "method": {"name": "r²SCAN+rVV10", "program": "our DFT code", "known_error": "These runs use our DFT code's usual PAW data, as the ground state did."}, "notes": ["Spin–orbit coupling is left out, which can move the gradients at and beside Bi. In our tests it moved some heavy elements' by next to nothing, and Bi's in Bi₂Se₃ by over half.", "The gradients are those of the magnetic state, whose order, uneven filling of the orbitals or slight distortion can give a site a gradient or an asymmetry that the structure's symmetry forbids. Where it makes a site's atoms differ, the largest is given. An NQR line leaves out the hyperfine field of that order, which would split it.", "In our tests on five metals of lanthanides with 4f in the core, each relaxed in both codes, our DFT code's and VASP's gradients at atoms other than the lanthanide and Pt differed by up to a quarter, and small ones and their asymmetries by more.", "Any hyperfine field from the 4f moments of Pr is left out.", "The remaining notes are on the crystal's structure and ground state.", "Pr is calculated as trivalent, with its 4f electrons held in the core, so their moment and levels are left out. Its PAW file is pslibrary's, regenerated with an added f projector that was set by agreement with VASP.", "The ground state's values with spin–orbit coupling are our DFT code's without it, plus the changes that VASP finds in r²SCAN, since our DFT code can't add it with our PAW files that hold 4f electrons in the core."], "caution": "The crystal's structure or ground state is in some doubt; see the notes after the results.", "values": {"sites": {"Pr": {"Vzz_1e21_V_per_m2": null}, "Bi": {"Vzz_1e21_V_per_m2": 17.1, "asymmetry": 0.0, "Vzz_axis": "along ⟨100⟩", "isotope": "209Bi", "quadrupole_coupling_size_MHz": 175, "highest_NQR_line_MHz": 29.1}}}, "structure": {"cell": {"a": 9.72}, "sites": [["Pr", "16c", 0.0708, 0.0708, 0.0708], ["Bi", "12a", 0.375, 0, 0.25]], "relaxed_in": "r²SCAN+rVV10", "starting_structure": "a calculated one from the Materials Project"}, "ground_state": {"method": "r²SCAN+rVV10", "program": "our DFT code", "energy_above_hull_meV_per_atom": 23, "magnetic_order_without_4f_moments": "ferromagnetic"}, "notes_on_the_results": {"notes": ["The gradients are for atoms at rest. Vzz is the tensor's principal value of largest size. A coupling is the size of eQVzz/h, for the isotope's tabulated quadrupole moment Q (Stone, IAEA, INDC(NDS)-0833, 2021, and for Bi arXiv:2503.19488).", "In 10²¹ V/m², Vzz comes out as −1.52 (asymmetry 0.00) at Pr. That isn't given as a value, since the 4f electrons are frozen as a round shell, which leaves out their own gradient.", "Among the atoms of Bi, Vzz lies along 3 different directions.", "By Löwdin's projections in our DFT code, Bi's p orbital along the axis of Vzz holds 1.26 electrons, and the two across it 1.27 each on average. These counts move charge from anions to cations, so they compare only between sites with like neighbours, and to about 0.03 electron. In our tests an imbalance of under 0.2 electron followed the gradient poorly.", "The remaining notes are on the crystal's structure and ground state.", "DFT often gives a metal weak moments, outside its 4f shells, that the real one lacks, so this one's may not be real."]}, "run_times": {"this_property": ["Our DFT code, r²SCAN+rVV10 single point with electric field gradients (14 atoms, 8×8×8 k-mesh, spin-polarised): 4.8 min on 4 vCPUs (Intel Xeon).", "Our DFT code, r²SCAN+rVV10 single point with electric field gradients on a coarser k-mesh as a check (14 atoms, 6×6×6 k-mesh, spin-polarised): 2.3 min on 4 vCPUs (Intel Xeon).", "Our DFT code, r²SCAN+rVV10 single point, 2 runs (14 atoms, 6×6×6 k-mesh, spin-polarised): 75 to 88 s each on 16 vCPUs (AMD EPYC).", "Together these used 72 vCPU-minutes."]}}